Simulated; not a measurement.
{"formula": "BiHfNbO6", "space_group": "P4_2nm", "property": "relaxed structure and formation energy", "method": {"name": "r²SCAN", "program": "dft", "known_error": "On oxides and halides in our tests, it missed measured formation enthalpies by 0.07 eV per atom and volumes by 1% on average. Its competing phases and elements may have used any of our builds. Put on one zero, their energies agreed within 0.13 meV per atom in nine of ten, but about one magnetic run in fifty ended in another state."}, "notes": ["A learned potential took the relaxation's first steps, and DFT finished it. No distortion of lower symmetry was looked for, except any that an order of spins or orbitals brings, so the crystal may be unstable against one.", "The values with spin–orbit coupling rest on a further run, with no atom moved. All the others leave it out. In our tests on four compounds of Pb, formation energies lay 0.12 eV per atom below measured enthalpies on average without the coupling, and 0.03 below with it.", "The hull is built from a list of measured and predicted phases of these elements, in the same method. Most of those were relaxed by a learned potential and then loosely by DFT, which in a few left the potential's cell as it was.", "In our tests the cohesive energies of 22 transition metals missed by 0.4 eV per atom on average, and a compound carries its elements' errors in proportion.", "Without spin–orbit coupling, which lowers free atoms of Tl, Pb, Bi and Po, the cohesive energy is too high.", "A label such as O1 counts that element's sites, in the structure's order.", "Our list of phases has no other structure of this formula, so none was compared.", "With spin–orbit coupling a gap in r²SCAN is usually too narrow, so it needn't be nearer the real one than the gap without."], "structure": {"cell": {"a": 4.957, "c": 9.88}, "sites": [["Bi", "2a", 0, 0, 0], ["Hf", "2a", 0, 0, 0.3297], ["Nb", "2a", 0, 0, 0.6647], ["O", "4c", 0.1744, 0.1744, 0.5005], ["O", "4c", 0.2033, 0.2033, 0.8012], ["O", "4c", 0.2127, 0.2127, 0.1791]], "relaxed_in": "r²SCAN", "before_relaxation": {"source": "a calculated one from the Alexandria database", "space_group": "P4_2nm", "cell": {"a": 5.011, "c": 9.936}, "sites": [["Bi", "2a", 0, 0, 0], ["Hf", "2a", 0, 0, 0.3303], ["Nb", "2a", 0, 0, 0.6656], ["O", "4c", 0.1744, 0.1744, 0.5001], ["O", "4c", 0.2043, 0.2043, 0.8036], ["O", "4c", 0.2113, 0.2113, 0.1811]]}}, "values": {"formation_energy_eV_per_atom": -2.71, "energy_above_hull_meV_per_atom": 93, "cohesive_energy_eV_per_atom": 6.28, "band_gap_eV": 2.67, "gap_is_direct": false, "least_direct_gap_eV": 2.68, "density_g_per_cm3": 7.89, "volume_Å3_per_atom": 13.49, "magnetic_order": "none", "formation_energy_with_spin_orbit_eV_per_atom": -2.65, "band_gap_with_spin_orbit_eV": 2.54, "least_direct_gap_with_spin_orbit_eV": 2.55, "dimensions_of_bonding": 3, "is_polar": true, "nearest_neighbours_Å": {"Nb–O": 1.96, "Hf–O": 2.08, "Bi–O": 2.28}, "neighbours": {"Bi": "6 O (2 at 2.28, 2 at 2.31 and 2 at 2.43 Å) [BiO₆ octahedron, angles 72 to 104°]", "Hf": "6 O (2 at 2.08, 2 at 2.10 and 2 at 2.11 Å) [HfO₆ octahedron, angles 72 to 99°]", "Nb": "6 O (2 at 1.96, 2 at 2.02 and 2 at 2.03 Å) [NbO₆ octahedron, angles 74 to 96°]", "O1": "1 Nb at 2.03 Å, 1 Hf at 2.08 Å and 1 Bi at 2.28 Å", "O2": "1 Nb at 1.96 Å, 1 Hf at 2.10 Å (Nb–O–Hf 144°) and 1 Bi at 2.43 Å", "O3": "1 Nb at 2.02 Å, 1 Hf at 2.11 Å and 1 Bi at 2.31 Å"}, "shortest_distances_of_other_pairs_Å": {"Bi–Hf": 3.26, "Hf–Nb": 3.31, "Bi–Nb": 3.31}, "lowest_mixture_of_other_formulas": [{"formula": "BiNbO4", "space_group": "Pnna", "share_of_atoms": 0.667, "formation_energy_eV_per_atom": -2.304, "structure_is_from": "the Materials Project"}, {"formula": "HfO2", "space_group": "P2_1/c", "share_of_atoms": 0.333, "formation_energy_eV_per_atom": -3.802, "structure_is_from": "the Materials Project"}], "energy_above_that_mixture_meV_per_atom": 93}, "notes_on_the_results": {"notes": ["Through its 6 O, Bi shares edges with 1 Hf and 1 Nb, and corners with 4 Hf and 4 Nb. Through its 6 O, Hf shares edges with 1 Bi and 1 Nb, and corners with 4 Bi and 4 Nb. Through its 6 O, Nb shares edges with 1 Bi and 1 Hf, and corners with 4 Bi and 4 Hf.", "The formation energy is relative to rhombohedral Bi, hcp Hf, bcc Nb and O₂ molecules.", "No moments survive from a start with parallel spins.", "The band gap is indirect, from a point near k = (0.36, 0, 0) to Γ. The least direct gap lies at a point near k = (0.35, 0, 0). Here k is in the reciprocal axes of the conventional cell.", "Without spin–orbit coupling, a wide gap in r²SCAN of an oxide of Bi is typically within about 10% of the measured edge of absorption."]}, "run_times": {"relaxation_and_ground_state": ["The learned potential PET-MAD, first guess at the structure, which DFT may not use (18 atoms): 15 s on 4 vCPUs (AMD EPYC).", "r²SCAN single point, 3 runs (18 atoms): from 9 s (32 k-points) to 26 s (192 k-points) on 4 vCPUs (AMD EPYC), summing to 53 s.", "r²SCAN relaxation (18 atoms, 75 k-points, 6 steps): 25 s on 4 vCPUs (AMD EPYC).", "r²SCAN single point with band energies (18 atoms, 75 k-points, bands at 46 k-points): 10 s on 16 vCPUs (AMD EPYC).", "r²SCAN single point with band energies (18 atoms, 75 k-points, bands at 12 k-points): 13 s on 4 vCPUs (AMD EPYC).", "r²SCAN+SOC single point with band energies, 2 runs (18 atoms, 32 k-points): 14 s (with a search for the band edges over many further k-points) and 16 s (bands at 14 k-points) on 16 vCPUs (AMD EPYC).", "Together these used 18 vCPU-minutes."]}}